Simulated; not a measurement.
{"formula": "Gd3NCl6", "space_group": "P-1", "property": "lattice thermal conductivity", "of": {"temperature_K": 600}, "method": {"name": "the phonons' Boltzmann equation with three-phonon, four-phonon and isotope scattering but none by spins, and wave-like tunnelling between branches, on forces from r²SCAN", "program": "The DFT code, phono3py 4.13 and FourPhonon 1.3, with our own scripts for the force constants", "known_error": "In our tests near 300 K, some in PBEsol, crystals that were too anharmonic for this method or had imaginary modes came out at 0.3 to 4 times the measured value."}, "notes": ["The crystal is taken as perfectly ordered, and any mixing of its elements on one kind of site, as in a solid solution, would usually lower the conductivity, and greatly if their masses differ widely.", "The forces are those of the antiferromagnetic state that was calculated, at 0 K. Heat that the spins carry is left out, and so is their scattering of phonons. That scattering would lower the lattice's part, above all where the spins are disordered. In our test at 300 K, MnF₂, MnO and MnTe, and NiO and Fe₂O₃ with a U, came out at 0.7 to 1.4 times their measured conductivities, but Cr₂O₃ at 3.4 times.", "An element's sites are numbered in the order in which the structure lists them.", "Wavevectors q are in the reciprocal axes of the conventional cell.", "The remaining notes are on the crystal's structure and ground state.", "The gap of a halide in r²SCAN is typically 25 to 35% too narrow, by our tests.", "r²SCAN can choose the wrong magnetic order, or give one to a crystal that really has none."], "caution": "Some of these results are doubtful; see the notes after them.", "values": {"conductivity_W_per_m_K": null}, "structure": {"cell": {"a": 7.13, "b": 8.183, "c": 9.791, "alpha": 75.6, "beta": 70.98, "gamma": 65.33}, "sites": [["Gd", "2i", 0.2597, 0.0829, 0.1254], ["Gd", "2i", 0.2822, 0.0676, 0.7232], ["Gd", "2i", 0.4108, 0.4114, 0.8152], ["N", "2i", 0.408, 0.1308, 0.8789], ["Cl", "1a", 0, 0, 0], ["Cl", "1c", 0, 0.5, 0], ["Cl", "2i", 0.1653, 0.7618, 0.2886], ["Cl", "2i", 0.1764, 0.7795, 0.7042], ["Cl", "2i", 0.2859, 0.3938, 0.5916], ["Cl", "2i", 0.3017, 0.0818, 0.4096], ["Cl", "2i", 0.4685, 0.3217, 0.1044]], "relaxed_in": "r²SCAN", "starting_structure": "a calculated one from the Materials Project"}, "ground_state": {"method": "r²SCAN", "program": "dft", "energy_above_hull_meV_per_atom": 0, "magnetic_order": "antiferromagnetic", "kind_of_order_is_decided_in_this_method": false}, "notes_on_the_results": {"notes": ["The conductivity isn't settled, since at 600 K the calculated widths of its phonons are on average 16.1% of their frequencies, counting none as over 100%, and we trust this perturbation theory only up to 8%. Without four-phonon scattering, whose calculated rates are unsure once they are so high, the mean width would be 9.9%. The fitted force constants give no imaginary phonon.", "The solution itself came to 0.44 W/(m K), as a mean over directions. That and the figures below may be far off, and count as no values. In our tests, crystals that were too anharmonic mostly came out at 0.4 to 0.9 times their measured conductivities, but CuI at 4 times. The force constants were fitted to the forces in 142 randomly displaced supercells, with Born charges found by perturbation theory with PBEsol, on the crystal as relaxed in that.", "By direction, the solution came to 0.46 W/(m K) along a, 0.45 along b and 0.43 along c, and its principal values are 0.39, 0.45 and 0.47. The lowest lies 29° from the normal to a and b.", "The heat capacity is 1.66 MJ/(m³ K). In displacements as large as classical thermal motion's, the cubic forces are 24% of the harmonic ones. The strongest bonds set that figure, which says little of a loosely held atom. Over all the modes, most of which carry little heat, the phonons' widths are on average 16.1% of their frequencies, and would be 9.9% without four-phonon scattering. Four-phonon collisions make 27% of the scattering of those that carry the heat.", "Half of the heat is carried by phonons below 30 cm⁻¹, and nine tenths below 499, in a spectrum that reaches 572 and whose widest gap runs from 268 to 409. Half is carried by free paths of over 3.7 nm, in modes that hold 0.49% of the heat capacity. Half is carried by phonons that are faster than 1.8 km/s, and half by those that live longer than 1.7 ps. These medians follow whichever modes still carry the heat, so more scattering can raise them.", "By frequency, in steps of 100 cm⁻¹ from zero, the shares of the heat are 75, 10, 3, 0, 2 and 10%. By branch, counted from the lowest at each wavevector, the first 6 carry 22, 23, 19, 2, 1 and 1%, and the other 54 together 31%.", "These are the 8 modes with the largest shares of the heat on this mesh of 315 wavevectors, each with its number of equivalent wavevectors, its frequency, speed and lifetime, and their joint share: branch 3 at q = (0, 0, 1/5), ×2, 24 cm⁻¹, 2.9 km/s, 5.7 ps, 3.4%; branch 1 at q = (0, 1/7, 0), ×2, 12 cm⁻¹, 1.9 km/s, 15 ps, 3.1%; branch 1 at q = (0, 0, 1/5), ×2, 13 cm⁻¹, 1.8 km/s, 14 ps, 3.0%; branch 2 at q = (0, 0, 1/5), ×2, 14 cm⁻¹, 1.9 km/s, 12 ps, 2.9%; branch 2 at q = (1/9, 1/7, 1/5), ×2, 18 cm⁻¹, 2.1 km/s, 9.6 ps, 2.9%; branch 3 at q = (1/9, 0, 0), ×2, 24 cm⁻¹, 3.9 km/s, 3.5 ps, 2.8%; branch 1 at q = (1/9, 1/7, 0), ×2, 13 cm⁻¹, 1.9 km/s, 13 ps, 2.7%; branch 1 at q = (1/9, 0, 0), ×2, 11 cm⁻¹, 1.8 km/s, 13 ps, 2.1%. The modes nearest Γ also stand for the longer waves that the mesh misses, so their shares, and those of the lowest frequencies, depend on the mesh. The four-phonon rates are sampled at random, so the lifetime and share of a mode that is scattered mostly that way can be far off.", "It would be 19% higher without four-phonon scattering, the same with one isotope of each element, and the same by relaxation times. Tunnelling between modes gives 64% of it, or 0.28 W/(m K), which is left out of the shares of the heat above. Our own correction for the longest sound waves, which phono3py's mesh samples poorly, gives 6% of the conductivity. In grains of 100 nm, whose walls scatter every phonon, it is 0.43 W/(m K), or 98% as much. That includes 0.28 W/(m K) of tunnelling, which was calculated again with the walls' scattering added to the modes' widths. Of the heat in those grains, tunnelling aside, half is carried below 32 cm⁻¹ and nine tenths below 503, and the lowest three branches carry 61%. With tunnelling, the conductivity within such a grain is 0.45 W/(m K) along a, 0.44 along b and 0.41 along c. Tunnelling isn't calculated again for the mean values without four-phonon scattering and with one isotope of each element, but is held at 0.28 W/(m K).", "By the fitted force constants, the lowest optical mode at Γ is 43 cm⁻¹, with 90% of its kinetic energy on Cl (41% on Cl2 and 33% on Cl7); and the lowest mode of the waves that double the cell, at q = (1/2, 0, 1/2), is 13 cm⁻¹, with 76% of its kinetic energy on Cl (31% on Cl7 and 27% on Cl2) and 24% on Gd (17% on Gd2). Under 40 cm⁻¹ the fit can be off by tens of cm⁻¹, and can hide a weak instability. A mode can be low because its atoms are heavy, so these shares needn't show which atom is held most loosely.", "At 600 K its phonons are strongly damped. Heat then also shifts their frequencies, which is left out, and can change the value by a third or more.", "In its harmonic spectrum, by frozen waves, a mode at Γ or on the zone's boundary is too soft, beside the calculation's noise, to be sure of its frequency or that it's real.", "The remaining notes are on the crystal's structure and ground state.", "The magnetic order is undecided, since the lowest states are too close to rank with confidence."]}, "run_times": {"this_property": ["Drawing of randomly displaced supercells: 3 s on 4 vCPUs (AMD EPYC).", "r²SCAN single point, 146 runs (spin-polarised): from 17 s (60 atoms, 2 k-points) to 1.9 min (100 atoms, 6 k-points) on 16 vCPUs (AMD EPYC), summing to 93 min.", "PBEsol single point (20 atoms, 24 k-points, spin-polarised): 38 s on 4 vCPUs (AMD EPYC).", "PBEsol single point (20 atoms, 90 k-points, spin-polarised): 42 s on 16 vCPUs (AMD EPYC).", "PBEsol relaxation (20 atoms, 24 k-points, spin-polarised, 7 steps): 33 s on 16 vCPUs (AMD EPYC).", "PBEsol single point with band energies, 2 runs (20 atoms, 90 k-points, spin-polarised): 75 s (bands at 32 k-points) and 83 s (bands at 92 k-points) on 16 vCPUs (AMD EPYC).", "PBEsol DFPT permittivity and Born charges with their ground state (20 atoms, 48 k-points, further k-points of its own for the field's response, spin-polarised): 3.5 min on 16 vCPUs (AMD EPYC).", "phono3py and FourPhonon, phonon Boltzmann transport with three-phonon scattering and randomly sampled four-phonon processes, after a fit of force constants to given forces (20 atoms, 315 three-phonon q-points): 20 min on 16 vCPUs (AMD EPYC).", "Together these used 32 vCPU-hours."]}}